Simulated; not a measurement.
{"formula": "Tc3Se4I", "space_group": "P2_1/c", "property": "point defect", "of": {"defect": "interstitial H"}, "method": {"name": "DD-RSH-CAM supercell at one k-point, with the atoms held where r²SCAN+rVV10 left them after a search in PBEsol, and corrected for its size", "program": "VASP 6.6.1, with our DFT code for the band gap and the permittivities, and pydefect 0.10.1 for the correction", "known_error": "Hydrogen's levels were 0.13 eV from measured ones on average in eight semiconductors."}, "notes": ["Charges from +1 to −1 were calculated, in a supercell of 64 atoms whose images lie 11.3 Å apart. There, at one mean-value k-point, away from Γ, VASP relaxed 14 defect structures with PBEsol, and then, with r²SCAN+rVV10, the best at each charge that the defect held. A relaxation stops, often at its first step in the second functional, once it is predicted to gain under 4 meV more in the first or 8 meV in the second, and that gain is counted. One that runs out of steps may have up to 50 meV left. The size correction (after Kumagai and Oba) uses a static permittivity of 8.2 to 11.9 by axis.", "Only its likeliest places were calculated, so a lower one may have been missed.", "The remaining notes are on the crystal's structure and ground state.", "With spin–orbit coupling a gap in r²SCAN+rVV10 is usually too narrow, so it needn't be nearer the real one than the gap without."], "caution": "Some of these results are doubtful; see the notes after them.", "structure": {"cell": {"a": 6.585, "b": 12.039, "c": 11.313, "beta": 115.6}, "sites": [["Tc", "4e", 0.0355, 0.1422, 0.4492], ["Tc", "4e", 0.0412, 0.0564, 0.6606], ["Tc", "4e", 0.3027, 0.5227, 0.0614], ["Se", "4e", 0.2215, 0.7102, 0.9584], ["Se", "4e", 0.2679, 0.0662, 0.3412], ["Se", "4e", 0.2996, 0.6029, 0.2634], ["Se", "4e", 0.3679, 0.1637, 0.6675], ["I", "4e", 0.112, 0.1335, 0.9084]], "relaxed_in": "r²SCAN+rVV10", "starting_structure": "a calculated one from the Materials Project"}, "values": {"stable_charges": null, "transition_levels": null}, "ground_state": {"method": "r²SCAN+rVV10", "program": "our DFT code", "energy_above_hull_meV_per_atom": 0, "magnetic_order": "none"}, "notes_on_the_results": {"notes": ["VASP then ran DD-RSH-CAM on three of the defect's structures and on the perfect cell, with the atoms held. Those are the states that were stable in r²SCAN or might become so, and the hybrid hasn't tested any other charge. The valence-band top is the perfect cell's highest level, moved by r²SCAN's step from its k-point to the true top, and the gap of 1.6 eV is DD-RSH-CAM's by our DFT code. These values leave out spin–orbit coupling, which narrows the ground state's gap by 0.17 eV. DD-RSH-CAM's share of exact exchange falls from 100% at short range to 10% at long range, which is the inverse of the crystal's electronic permittivity, and is half way between at 0.4 Å. Where a band edge is made of d levels whose shell isn't full, DD-RSH-CAM's gap can be far too wide: by 1 to 3 eV in the monoxides from MnO to NiO (Liu et al., 2020, J. Phys.: Condens. Matter 32, 015502). In our tests it is 0.7 eV too wide in TiO₂, whose shell is empty, and in LiCoO₂, whose cobalt has no moment, it is 6.5 eV where HSE06 gives 4.2.", "Its levels in DD-RSH-CAM aren't settled, since not every run finished soundly.", "Counting from the valence-band top, the study from r²SCAN+rVV10's energies, in HSE06's gap of 1.4 eV, has (+1/0) at 1.12 eV; (0/−1) at 1.28 eV. That puts (+1/0) 0.33 eV and (0/−1) 0.16 eV below HSE06's conduction-band bottom.", "These further numbers aren't settled. By DD-RSH-CAM's own states, at +1 and −1, (+1/−1) lies 0.25 eV below the conduction-band bottom.", "The remaining notes are on the crystal's structure and ground state.", "The ground state's band edges weren't searched for again with spin–orbit coupling, so its gap with that may be too wide.", "At its size, the gap in r²SCAN+rVV10 is typically 20 to 40% too narrow, by our tests, and can be under half the real one."]}, "run_times": {"this_property": ["Our DFT code, r²SCAN DFPT permittivity and Born charges with their ground state (32 atoms, 36 k-points, further k-points of its own for the field's response): 6.7 min on 16 vCPUs (Intel Xeon).", "Our DFT code, RPA@r²SCAN dielectric matrix at one q-point with its ground state (32 atoms, 2 k-points, 3,374 empty bands, 100 eV screening cutoff): 9.5 min on 16 vCPUs (Intel Xeon).", "Our DFT code, DD-RSH-CAM single point (32 atoms, 12 k-points): 7.4 min on 32 vCPUs (Intel Xeon).", "Our DFT code, DD-RSH-CAM's screened stand-in single point with band energies (32 atoms, 12 k-points, bands at 1 k-point): 11 min on 32 vCPUs (Intel Xeon).", "Our DFT code, r²SCAN single point (32 atoms, 12 k-points): 40 s on 4 vCPUs (Intel Xeon).", "Our DFT code, r²SCAN single point (32 atoms, 63 k-points): 25 s on 16 vCPUs (AMD EPYC).", "Our DFT code, r²SCAN single point with band energies, 3 runs (32 atoms): from 15 s (12 k-points, bands at 11 k-points) to 35 s (12 k-points, bands at 48 k-points) on 16 vCPUs, summing to 71 s.", "Our DFT code, HSE06 single point with band energies (32 atoms, 12 k-points, bands at 1 k-point): 7.4 min on 32 vCPUs (Intel Xeon).", "Our DFT code, r²SCAN DFPT Γ-point phonons, permittivity and Born charges with their ground state (32 atoms, 36 k-points, further k-points of its own for the field's response): 15 min on 16 vCPUs (Intel Xeon).", "pydefect, finite-size charge corrections, 16 runs: 2 to 3 s each on 4 vCPUs, summing to 34 s.", "Its runs, timed or not, include those on the perfect crystal, and the semilocal search for the defect's structures."]}}